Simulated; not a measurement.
{"series": "Permittivity and gap: perovskite SrMO₃ with 2 In for M and 1 O vacancy in 8 formula units, in the lowest arrangement found, stress-free", "what_changes": "M", "about": "These values are gathered from the members' own records, and the series may have further members that aren't given here. A pair of members is compared in the methods that have both. The methods disagree on it if two put it in opposite orders, each by more than any stated margin, and it's otherwise too close to tell if one is within that margin. Signs are counted likewise. A percentage is null where the mean size is within the margin. Agreement between methods doesn't show that they're right.", "quantities": [{"quantity": "1000 over the mean static permittivity", "methods_and_checks": [{"for": ["Hf", "Zr"], "about": "DFT in VASP at 0 K, in small ordered cells, from structures that the learned potential PET-MAD proposed. Each functional has its own relaxations. A ferroelectric cell's permittivity is that of one frozen domain. So a dopant or strain that makes it more polar can lower it here, and yet raise it at room temperature, by bringing the Curie point nearer. No such permittivity has a check against measurements. Of the checks against measurements that bear on such cells, r²SCAN+rVV10 passed 2 and missed 1, as the members' records say. It missed the check of changes with doping and alloying. A doped cell is one arrangement in one shape of cell, either of which can decide the sign of a change."}, {"for": ["Ti"], "about": "DFT in VASP at 0 K, in small ordered cells, from structures that the learned potential PET-MAD proposed. Each functional has its own relaxations. A ferroelectric cell's permittivity is that of one frozen domain. So a dopant or strain that makes it more polar can lower it here, and yet raise it at room temperature, by bringing the Curie point nearer. No such permittivity has a check against measurements. Of the checks against measurements that bear on such cells, r²SCAN+rVV10 passed 2 and missed 3, as the members' records say. It missed the check of changes with doping and alloying. A doped cell is one arrangement in one shape of cell, either of which can decide the sign of a change. Undoped SrTiO₃ is slightly ferroelectric here in r²SCAN+rVV10 and PBEsol, but not in the LDA, so a change that undoes this can raise its permittivity. The real crystal isn't polar even when cold, because of its ions' quantum motion, which is left out here."}], "members": [{"member": "Hf", "note": "As the cell repeats, its added In atoms form endless rows of sites under 4 Å apart. By formal charges, its ions' shifts give a polarisation in µC/cm² of 2.8 in r²SCAN+rVV10, 3 in PBEsol and 3 in the LDA.", "r²SCAN+rVV10": 42.4, "PBEsol": 39.4, "LDA": 42.5}, {"member": "Ti", "note": "By formal charges, its ions' shifts give a polarisation in µC/cm² of 10.4 in r²SCAN+rVV10, 12.4 in PBEsol and 9.9 in the LDA. Its own record lists a doubt.", "r²SCAN+rVV10": 10.5, "PBEsol": 10.1, "LDA": 12.1}, {"member": "Zr", "note": "As the cell repeats, its added In atoms form endless rows of sites under 4 Å apart. By formal charges, its ions' shifts give a polarisation in µC/cm² of 2.8 in r²SCAN+rVV10, 2.9 in PBEsol and 3 in the LDA.", "r²SCAN+rVV10": 36.5, "PBEsol": 34.1, "LDA": 38.0}], "agreement": {"margin": 0.5, "all methods": {"on_each_member's_sign": {"agree": 3, "disagree": 0}, "on_each_pair's_order": {"agree": 3, "disagree": 0}}, "PBEsol against r²SCAN+rVV10": {"on_each_member's_sign": {"agree": 3, "disagree": 0}, "on_each_pair's_order": {"agree": 3, "disagree": 0}, "mean_difference": -1.93, "mean_absolute_difference_as_percent_of_the_mean_size": 6.5, "mean_absolute_difference_in_changes_between_members_as_percent_of_their_mean_size": 8.2}, "LDA against r²SCAN+rVV10": {"on_each_member's_sign": {"agree": 3, "disagree": 0}, "on_each_pair's_order": {"agree": 3, "disagree": 0}, "mean_difference": 1.07, "mean_absolute_difference_as_percent_of_the_mean_size": 3.6, "mean_absolute_difference_in_changes_between_members_as_percent_of_their_mean_size": 4.7}}}, {"quantity": "the permittivity between fields of ±1 MV/cm along the most polarisable axis", "methods_and_checks": [{"for": ["Hf", "Zr"], "about": "DFT in VASP at 0 K, in small ordered cells, from structures that the learned potential PET-MAD proposed. Each functional has its own relaxations. For such cells it has no check against measurements. A doped cell is one arrangement in one shape of cell, either of which can decide the sign of a change."}, {"for": ["Ti"], "about": "DFT in VASP at 0 K, in small ordered cells, from structures that the learned potential PET-MAD proposed. Each functional has its own relaxations. Of the checks against measurements that bear on such cells, r²SCAN+rVV10 passed none and missed 1, as the members' records say. A doped cell is one arrangement in one shape of cell, either of which can decide the sign of a change."}], "members": [{"member": "Hf", "note": "As the cell repeats, its added In atoms form endless rows of sites under 4 Å apart.", "r²SCAN+rVV10": 25.2, "PBEsol": 28.0, "LDA": 25.8}, {"member": "Ti", "note": "Its own record lists a doubt.", "r²SCAN+rVV10": 98.9, "PBEsol": 104.0, "LDA": 83.3}, {"member": "Zr", "note": "As the cell repeats, its added In atoms form endless rows of sites under 4 Å apart.", "r²SCAN+rVV10": 30.5, "PBEsol": 33.6, "LDA": 29.7}], "agreement": {"margin": 2.5, "all methods": {"on_each_member's_sign": {"agree": 3, "disagree": 0}, "on_each_pair's_order": {"agree": 3, "disagree": 0}}, "PBEsol against r²SCAN+rVV10": {"on_each_member's_sign": {"agree": 3, "disagree": 0}, "on_each_pair's_order": {"agree": 3, "disagree": 0}, "mean_difference": 3.67, "mean_absolute_difference_as_percent_of_the_mean_size": 7.1, "mean_absolute_difference_in_changes_between_members_as_percent_of_their_mean_size": 3.1}, "LDA against r²SCAN+rVV10": {"on_each_member's_sign": {"agree": 3, "disagree": 0}, "on_each_pair's_order": {"agree": 3, "disagree": 0}, "mean_difference": -5.27, "mean_absolute_difference_as_percent_of_the_mean_size": 11.0, "mean_absolute_difference_in_changes_between_members_as_percent_of_their_mean_size": 22.0}}}, {"quantity": "the gap, in eV", "methods_and_checks": ["DFT in VASP at 0 K, in small ordered cells, from structures that the learned potential PET-MAD proposed. Each functional has its own relaxations, but for the hybrids and any G₀W₀, which are on the r²SCAN+rVV10 structures. Of the checks against measurements that bear on such cells, HSE06 passed 1 and missed none, as the members' records say. A doped cell is one arrangement in one shape of cell, either of which can decide the sign of a change."], "members": [{"member": "Hf", "note": "As the cell repeats, its added In atoms form endless rows of sites under 4 Å apart.", "r²SCAN+rVV10": 2.73, "PBEsol": 2.39, "LDA": 2.42, "HSE06": 3.74, "dielectric-dependent hybrid": 4.28}, {"member": "Ti", "note": "Its own record lists a doubt.", "r²SCAN+rVV10": 2.45, "PBEsol": 2.09, "LDA": 2.02, "HSE06": 3.61, "dielectric-dependent hybrid": 3.78}, {"member": "Zr", "note": "As the cell repeats, its added In atoms form endless rows of sites under 4 Å apart.", "r²SCAN+rVV10": 2.78, "PBEsol": 2.44, "LDA": 2.47, "HSE06": 3.81, "dielectric-dependent hybrid": 4.27}], "agreement": {"margin": 0.02, "all methods": {"on_each_member's_sign": {"agree": 3, "disagree": 0}, "on_each_pair's_order": {"agree": 2, "disagree": 0, "too_close_to_tell": 1}}, "PBEsol against r²SCAN+rVV10": {"on_each_member's_sign": {"agree": 3, "disagree": 0}, "on_each_pair's_order": {"agree": 3, "disagree": 0}, "mean_difference": -0.347, "mean_absolute_difference_as_percent_of_the_mean_size": 13.1, "mean_absolute_difference_in_changes_between_members_as_percent_of_their_mean_size": 6.1}, "LDA against r²SCAN+rVV10": {"on_each_member's_sign": {"agree": 3, "disagree": 0}, "on_each_pair's_order": {"agree": 3, "disagree": 0}, "mean_difference": -0.35, "mean_absolute_difference_as_percent_of_the_mean_size": 13.2, "mean_absolute_difference_in_changes_between_members_as_percent_of_their_mean_size": 36.4}, "HSE06 against r²SCAN+rVV10": {"on_each_member's_sign": {"agree": 3, "disagree": 0}, "on_each_pair's_order": {"agree": 3, "disagree": 0}, "mean_difference": 1.07, "mean_absolute_difference_as_percent_of_the_mean_size": 40.2, "mean_absolute_difference_in_changes_between_members_as_percent_of_their_mean_size": 45.5}, "dielectric-dependent hybrid against r²SCAN+rVV10": {"on_each_member's_sign": {"agree": 3, "disagree": 0}, "on_each_pair's_order": {"agree": 2, "disagree": 0, "too_close_to_tell": 1}, "mean_difference": 1.46, "mean_absolute_difference_as_percent_of_the_mean_size": 54.9, "mean_absolute_difference_in_changes_between_members_as_percent_of_their_mean_size": 66.7}}}]}